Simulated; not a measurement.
{"formula": "La5NiPb3", "space_group": "P6_3/mcm", "property": "Bader charges", "method": {"name": "r²SCAN, with Bader's analysis of the density", "program": "our DFT code", "known_error": "In our tests on over 100 crystals, our DFT code's and VASP's mean charges of an element differed by 0.01 e in the median, and by about 0.3 e at most, in perchlorates, where our DFT code's match a calculation with all the electrons."}, "notes": ["Sites are numbered by element in the order of the structure's list, and are given only where an element's atoms differ by 0.05 e or more.", "A Bader charge is not an oxidation state: in a salt it's usually smaller, and in an alloy it also counts how the atoms share the space.", "Our own script averages the atoms' charges, and gives any maximum of the density on a bond between two like atoms of a non-metal or metalloid to those atoms.", "Electrons between the atoms, as in an electride, count as an atom's unless the density has a maximum there.", "The values leave out spin–orbit coupling."], "caution": "The crystal's structure or ground state is in some doubt; see the notes after the results.", "values": {"mean_charges_e": {"La": 1.32, "Ni": -1.3, "Pb": -1.76}, "charges_of_unlike_sites_e": {"La1": 1.27, "La2": 1.35}, "mean_basin_volumes_Å3": {"La": 26.3, "Ni": 24.8, "Pb": 44.5}}, "structure": {"cell": {"a": 9.609, "c": 7.253}, "sites": [["La", "4d", "1/3", "2/3", 0], ["La", "6g", 0.2369, 0, 0.25], ["Ni", "2b", 0, 0, 0], ["Pb", "6g", 0.5981, 0, 0.25]], "relaxed_in": "r²SCAN", "starting_structure": "a calculated one from the Materials Project"}, "ground_state": {"method": "r²SCAN", "program": "our DFT code", "energy_above_hull_meV_per_atom": 42, "magnetic_order": "ferromagnetic", "kind_of_order_is_decided_in_this_method": false}, "notes_on_the_results": {"notes": ["The remaining notes are on the crystal's structure and ground state.", "The magnetic order is undecided, since the lowest states are too close to rank with confidence. DFT often gives a metal weak moments that the real one lacks, so this one's may not be real."]}, "run_times": {"this_property": ["Our DFT code, r²SCAN single point with Bader charges (18 atoms, 175 k-points, spin-polarised): 68 s on 16 vCPUs (AMD EPYC)."]}}